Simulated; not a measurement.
{"formula": "Sc2V4O9", "space_group": "P2/c", "property": "lattice thermal conductivity", "of": {"temperature_K": 300}, "method": {"name": "the phonons' Boltzmann equation with three-phonon, four-phonon and isotope scattering but none by spins, and wave-like tunnelling between branches, on forces from r²SCAN+U", "program": "The DFT code, phono3py 4.13 and FourPhonon 1.3, with our own scripts for the force constants", "known_error": "Our test against measurement left out runs that failed such a check."}, "notes": ["The crystal is taken as perfectly ordered, and any mixing of its elements on one kind of site, as in a solid solution, would usually lower the conductivity, and greatly if their masses differ widely.", "The forces are those of the antiferromagnetic state that was calculated, at 0 K. Heat that the spins carry is left out, and so is their scattering of phonons. That scattering would lower the lattice's part, above all where the spins are disordered. In our test at 300 K, MnF₂, MnO and MnTe, and NiO and Fe₂O₃ with a U, came out at 0.7 to 1.4 times their measured conductivities, but Cr₂O₃ at 3.4 times.", "This cell is nearly made up of copies of a smaller one, whose branches it folds together, so tunnelling's share isn't settled. In our test, on structures that a learned potential relaxed and with its forces, practically pure MgO, Si and AlN in cells of 16 to 64 atoms got 11 to 25% less conductivity than in their own cells, and up to 22% of it counted as tunnelling, against under 1%.", "An element's sites are numbered in the order in which the structure lists them.", "Wavevectors q are in the reciprocal axes of the conventional cell.", "The remaining notes are on the crystal's structure and ground state.", "In our tests on oxides, the gap in r²SCAN with a U missed measured ones by 0.5 eV on average, and was about as often too wide as too narrow.", "r²SCAN+U can choose the wrong magnetic order, or give one to a crystal that really has none.", "With a U, an order of the d orbitals can distort a crystal far more than it really does."], "caution": "Some of these results are doubtful; see the notes after them.", "values": {"conductivity_W_per_m_K": null}, "structure": {"cell": {"a": 8.897, "b": 5.155, "c": 16.529, "beta": 122.29}, "sites": [["Sc", "4g", 0.1063, 0.2486, 0.3553], ["Sc", "4g", 0.3924, 0.2433, 0.6449], ["V", "4g", 0.0667, 0.2545, 0.9857], ["V", "4g", 0.2337, 0.2461, 0.8147], ["V", "4g", 0.2696, 0.2568, 0.1856], ["V", "4g", 0.4326, 0.2577, 0.0156], ["O", "2e", 0, 0.9419, 0.25], ["O", "2f", 0.5, 0.435, 0.25], ["O", "4g", 0.022, 0.1009, 0.0824], ["O", "4g", 0.154, 0.407, 0.2496], ["O", "4g", 0.1589, 0.4402, 0.5832], ["O", "4g", 0.1862, 0.3856, 0.9193], ["O", "4g", 0.3137, 0.1106, 0.0835], ["O", "4g", 0.3431, 0.0496, 0.4197], ["O", "4g", 0.3452, 0.0936, 0.7521], ["O", "4g", 0.4835, 0.4138, 0.9164]], "relaxed_in": "r²SCAN+U (U = 1 eV on V)", "starting_structure": "a calculated one from the Alexandria database"}, "ground_state": {"method": "r²SCAN+U", "program": "dft", "energy_above_hull_meV_per_atom": 36, "magnetic_order": "antiferromagnetic"}, "notes_on_the_results": {"notes": ["The conductivity isn't settled, since the fitted force constants miss the cubic forces by 37.0%, where the limit is 25%. That is a failure of the fit, which in a magnet or a metal can come of the electrons changing their state as the atoms move.", "The solution itself came to 7.95 W/(m K), as a mean over directions. That and the figures below may be far off, and count as no values. The force constants were fitted to the forces in 36 randomly displaced supercells, with Born charges found by perturbation theory with PBEsol+U, on the crystal as relaxed in that, with a U of 2.4 eV on V.", "By direction, the solution came to 8.10 W/(m K) along a, 8.53 along b and 7.56 along c, and its principal values are 7.23, 8.11 and 8.53. The lowest lies 6° from the normal to a and b.", "The heat capacity is 2.95 MJ/(m³ K). In displacements as large as classical thermal motion's, the cubic forces are 17% of the harmonic ones. The strongest bonds set that figure, which says little of a loosely held atom. Over all the modes, most of which carry little heat, the phonons' widths are on average 1.6% of their frequencies. Four-phonon collisions make 3% of the scattering of those that carry the heat.", "Half of the heat is carried by phonons below 92 cm⁻¹, and nine tenths below 204, in a spectrum that reaches 681. Half is carried by free paths of over 40 nm, in modes that hold 0.78% of the heat capacity. Half is carried by phonons that are faster than 4.0 km/s, and half by those that live longer than 7.5 ps. These medians follow whichever modes still carry the heat, so more scattering can raise them.", "By frequency, 58% of the heat is carried below 100 cm⁻¹, and from there, in steps of 50 cm⁻¹, the shares are 26, 5, 5 and 3%, with 3% above 300. By branch, counted from the lowest at each wavevector, the first 6 carry 18, 25, 10, 8, 6 and 5%, and the other 174 together 28%.", "These are the 8 modes with the largest shares of the heat on this mesh of 63 wavevectors, each with its number of equivalent wavevectors, its frequency, speed and lifetime, and their joint share: branch 2 at q = (0, 1/7, 1/3), ×4, 52 cm⁻¹, 4.2 km/s, 35 ps, 5.4%; branch 3 at q = (0, 1/7, 0), ×2, 77 cm⁻¹, 8.2 km/s, 15 ps, 5.2%; branch 5 at q = (0, 1/7, 1/3), ×4, 97 cm⁻¹, 7.4 km/s, 7.0 ps, 3.3%; branch 2 at q = (1/3, 0, −2/3), ×2, 64 cm⁻¹, 4.2 km/s, 28 ps, 2.8%; branch 2 at q = (1/3, 1/7, −1/3), ×4, 66 cm⁻¹, 4.1 km/s, 14 ps, 2.6%; branch 1 at q = (1/3, 0, −1/3), ×2, 51 cm⁻¹, 4.1 km/s, 18 ps, 2.4%; branch 10 at q = (1/3, 1/7, −1/3), ×4, 130 cm⁻¹, 6.2 km/s, 5.6 ps, 2.3%; branch 2 at q = (1/3, 1/7, 0), ×4, 74 cm⁻¹, 4.0 km/s, 15 ps, 2.3%. The modes nearest Γ also stand for the longer waves that the mesh misses, so their shares, and those of the lowest frequencies, depend on the mesh.", "It would be 3% higher without four-phonon scattering, the same with one isotope of each element, and the same by relaxation times, which treat every collision as resisting the flow. Tunnelling between modes gives 15% of it, or 1.2 W/(m K), which is left out of the shares of the heat above. Our own correction for the longest sound waves, which phono3py's mesh samples poorly, gives 16% of the conductivity. In grains of 100 nm, whose walls scatter every phonon, it is 5.78 W/(m K), or 73% as much. That includes 1.2 W/(m K) of tunnelling, which was calculated again with the walls' scattering added to the modes' widths. Of the heat in those grains, tunnelling aside, half is carried below 106 cm⁻¹ and nine tenths below 240, and the lowest three branches carry 43%. With tunnelling, the conductivity within such a grain is 6.03 W/(m K) along a, 6.01 along b and 5.46 along c. Tunnelling isn't calculated again for the mean values without four-phonon scattering and with one isotope of each element, but is held at 1.2 W/(m K).", "By the fitted force constants, the lowest optical mode at Γ is 90 cm⁻¹, moving the atoms mostly along b, with 49% of its kinetic energy on V (24% on V4 and 17% on V1), 27% on O and 23% on Sc (12% on Sc1 and 11% on Sc2); and the lowest mode of the waves that double the cell, at q = (0, 0, 1/2), is 47 cm⁻¹, moving the atoms mostly along b, with 48% of its kinetic energy on V (13% on V2 and 13% on V4), 32% on O and 21% on Sc (10% on Sc1 and 10% on Sc2). A mode can be low because its atoms are heavy, so these shares needn't show which atom is held most loosely.", "A separate calculation of its harmonic spectrum, by frozen waves, found no imaginary mode at its own wavevectors.", "The remaining notes are on the crystal's structure and ground state.", "The crystal's relaxation began in space group P-3c1 with 30 atoms in the primitive cell, and didn't keep that symmetry.", "Against the structure on which the magnetic orders were first compared, the lowest one's relaxation shifts atoms by up to 0.07 Å."]}, "run_times": {"this_property": ["Drawing of randomly displaced supercells: 45 s on 4 vCPUs (AMD EPYC).", "r²SCAN+U single point, 25 runs (spin-polarised): from 13 min (480 atoms, 1 k-point) to 85 min (600 atoms, 2 k-points) on 32 vCPUs, summing to 15 h.", "r²SCAN+U single point, 13 runs (spin-polarised): from 12 min (360 atoms, 2 k-points) to 26 min (480 atoms, 2 k-points) on 16 vCPUs (AMD EPYC), summing to 4.1 h.", "r²SCAN+U single point, out of memory (600 atoms, 2×2×2 k-mesh, spin-polarised): 13 s on 32 vCPUs (Intel Xeon).", "r²SCAN+U single point, unfinished (600 atoms, 2×2×2 k-mesh, spin-polarised): 1.8 h on 32 vCPUs (AMD EPYC).", "PBEsol+U single point, 3 runs (120 atoms, spin-polarised): from 51 s (8 k-points) to 93 s (36 k-points) on 16 vCPUs (AMD EPYC), summing to 3.5 min.", "PBEsol+U search for the lowest filling of the orbitals (120 atoms, 4 k-points, spin-polarised, light settings): 15 min on 16 vCPUs (AMD EPYC).", "PBEsol+U relaxation (120 atoms, 8 k-points, spin-polarised, 8 steps): 3.7 min on 16 vCPUs (AMD EPYC).", "PBEsol+U single point with band energies, 2 runs (120 atoms, 36 k-points, spin-polarised): 2.5 min (bands at 17 k-points) and 5.3 min (bands at 57 k-points) on 16 vCPUs (AMD EPYC).", "PBEsol+U DFPT permittivity and Born charges with their ground state (120 atoms, 24 k-points, further k-points of its own for the field's response, spin-polarised): 60 min on 16 vCPUs (AMD EPYC).", "phono3py and FourPhonon, phonon Boltzmann transport with three-phonon scattering and randomly sampled four-phonon processes, after a fit of force constants to given forces (60 atoms, 63 three-phonon q-points): 42 min on 32 vCPUs (Intel Xeon).", "Together these used 650 vCPU-hours."]}}